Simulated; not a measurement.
{"formula": "Li2CuNbS4", "space_group": "Pmn2_1", "property": "relaxed structure and formation energy", "method": {"name": "r²SCAN", "program": "dft", "known_error": "On compounds other than oxides and halides in our tests, it missed measured formation enthalpies by 0.06 eV per atom and volumes by 1.6% on average. Its competing phases and elements may have used any of our builds. Put on one zero, their energies agreed within 0.13 meV per atom in nine of ten, but about one magnetic run in fifty ended in another state."}, "notes": ["A learned potential took the relaxation's first steps, and DFT finished it. No distortion of lower symmetry was looked for, except any that an order of spins or orbitals brings, so the crystal may be unstable against one.", "The hull is built from a list of measured and predicted phases of these elements, in the same method. Most of those were relaxed by a learned potential and then loosely by DFT, which in a few left the potential's cell as it was.", "In our tests the cohesive energies of 22 transition metals missed by 0.4 eV per atom on average, and a compound carries its elements' errors in proportion.", "A label such as S1 counts that element's sites, in the structure's order.", "The formation energy is relative to bcc Li, fcc Cu, bcc Nb and orthorhombic S₈.", "Our list of phases has no other structure of this formula, so none was compared.", "r²SCAN puts Cu's and Ag's filled d levels too high, so such a compound's gap is typically 0.6 to 1.1 eV too narrow, and can close."], "values": {"formation_energy_eV_per_atom": -1.105, "energy_above_hull_meV_per_atom": 35, "cohesive_energy_eV_per_atom": 4.27, "band_gap_eV": 1.65, "gap_is_direct": false, "least_direct_gap_eV": 1.69, "density_g_per_cm3": 3.01, "volume_Å3_per_atom": 20.62, "magnetic_order": "none", "dimensions_of_bonding": 3, "is_polar": true, "nearest_neighbours_Å": {"Nb–S": 2.28, "Cu–S": 2.29, "Li–S": 2.44}, "neighbours": {"Li": "4 S (2 at 2.44, 1 at 2.46 and 1 at 2.47 Å) [LiS₄ tetrahedron, angles 103 to 113°]", "Cu": "4 S (1 at 2.29, 1 at 2.31 and 2 at 2.32 Å) [CuS₄ tetrahedron]", "Nb": "4 S (1 at 2.28, 1 at 2.29 and 2 at 2.31 Å) [NbS₄ tetrahedron]", "S1": "1 Nb at 2.29 Å, 1 Cu at 2.29 Å and 2 Li at 2.44 Å", "S2": "1 Nb at 2.28 Å, 1 Cu at 2.31 Å and 2 Li at 2.44 Å", "S3": "1 Nb at 2.31 Å, 1 Cu at 2.32 Å and 2 Li at 2.46 and 2.47 Å"}, "shortest_distances_of_other_pairs_Å": {"Li–Li": 3.81, "Cu–Nb": 3.81, "Li–Cu": 3.85, "Li–Nb": 3.86}, "lowest_mixture_of_other_formulas": [{"formula": "Li3NbS4", "space_group": "I-43m", "share_of_atoms": 0.667, "formation_energy_eV_per_atom": -1.353, "structure_is_from": "the Materials Project"}, {"formula": "Cu3NbS4", "space_group": "P-43m", "share_of_atoms": 0.333, "formation_energy_eV_per_atom": -0.715, "structure_is_from": "the Materials Project"}], "energy_above_that_mixture_meV_per_atom": 35}, "structure": {"cell": {"a": 7.624, "b": 6.822, "c": 6.341}, "sites": [["Li", "4b", 0.25, 0.1687, 0], ["Cu", "2a", 0, 0.3407, 0.4971], ["Nb", "2a", 0, 0.665, 0.002], ["S", "2a", 0, 0.3533, 0.1357], ["S", "2a", 0, 0.6514, 0.6424], ["S", "4b", 0.2486, 0.1768, 0.6107]], "relaxed_in": "r²SCAN", "before_relaxation": {"source": "a calculated one from the Alexandria database", "space_group": "Pmn2_1", "cell": {"a": 7.69, "b": 6.873, "c": 6.376}, "sites": [["Li", "4b", 0.2494, 0.1701, 0], ["Cu", "2a", 0, 0.34, 0.4987], ["Nb", "2a", 0, 0.6657, 0.002], ["S", "2a", 0, 0.3544, 0.1366], ["S", "2a", 0, 0.6515, 0.6422], ["S", "4b", 0.2489, 0.1761, 0.6098]]}}, "notes_on_the_results": {"notes": ["Through its 4 S, Li shares corners with 4 Li (Li–S–Li 103 to 105°), 4 Cu and 4 Nb. Through its 4 S, Cu shares corners with 8 Li and 4 Nb. Through its 4 S, Nb shares corners with 8 Li and 4 Cu.", "No moments survive from a start with parallel spins.", "The band gap is indirect, from a point near k = (0.17, 0.5, 0) to the zone-boundary point k = (0, 0, 0.5). The least direct gap lies at the zone-boundary point k = (0, 0.5, 0). Here k is in the reciprocal axes of the conventional cell."]}, "run_times": {"relaxation_and_ground_state": ["The learned potential PET-MAD, first guess at the structure, which DFT may not use (16 atoms): 10 s on 4 vCPUs (AMD EPYC).", "r²SCAN single point, 2 runs (16 atoms): 22 s (120 k-points) and 34 s (36 k-points, spin-polarised) on 4 vCPUs (Intel Xeon).", "r²SCAN relaxation (16 atoms, 36 k-points, 5 steps): 23 s on 4 vCPUs (Intel Xeon).", "r²SCAN single point with band energies (16 atoms, 36 k-points, bands at 55 k-points): 11 s on 16 vCPUs (Intel Xeon).", "r²SCAN single point with band energies, 2 runs (16 atoms, 36 k-points): 15 s (bands at 7 k-points) and 32 s (bands at 33 k-points) on 4 vCPUs (Intel Xeon).", "Together these used 12 vCPU-minutes."]}}